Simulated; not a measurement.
{"film": "amorphous In–Ga–Zn oxide (In:Ga:Zn = 4:1:1)", "defect": "two H in an oxygen vacancy", "method": "Plane-wave PAW DFT in VASP 6.6.1, with the potentials In_d, Ga_d_GW, Zn, O and H, at 450 eV, in a periodic amorphous cell of about 72 metal atoms, made self-consistent at the one k-point (¼, ¼, ¼). Each run begins with a rough one in PBEsol, which in a charged cell gives a BRMIX warning, as it starts from neutral atoms. Every run is a single point at a structure that r²SCAN relaxed in our DFT code, in a cell that a learned potential had quenched. A defect's structure is a minimum from a search about one site. It needn't be the lowest there, nor its charge the stable one. The cell has one defect for about 100 O, and a uniform background cancels any charge. Its O are matched to the perfect film's by the least movement, which also names any vacant site, and a distance from the defect is from the nearest of that site and its H. r²SCAN and LAK are meta-GGAs, and HSE06 is a screened hybrid. A quadrupole coupling, as NMR sees it, is C_Q = eQV_zz/h, where V_zz is the largest principal value in size of the electric field gradient at the nucleus, with the atoms at rest and no spin. η is that tensor's asymmetry, from 0 to 1, and near 1 the sign of C_Q means little. Q is 2.85783 for ²H, −25.58 for ¹⁷O, 772 for ¹¹⁵In, 107 for ⁷¹Ga and 122 for ⁶⁷Zn, in mb (Pyykkö, Mol. Phys. 116, 1328, 2018), the last good to 8%. The cores are frozen, so their polarisation is left out. The atoms described are any H, any hydroxyl's O, the nearest metal to any H on metal and, where electrons are trapped, the nearby metal or pair of metals whose spheres gain most s electrons in r²SCAN. Beside an H, those must also match the metals that hold the electrons in our DFT code. If that leaves no O or no metal, the most changed one is added, which is that within 4 Å whose 1s level the defect moves most, up or down. In, Ga and Zn count as bonded to O within 2.65, 2.35 and 2.5 Å, and to H within 2.45, 2.2 and 2.25, and H to O within 1.3. Sites with no such form, which can be most of them, give no value. Two sites that lead to one form count once, and a quantity is over those that have it in all its methods.", "film's_making": "The film is modelled by 7 cubic, periodic and stoichiometric cells of 174 atoms, with no surface and no hydrogen of their own. A learned potential cooled each from a melt, at 10 K/ps from 1,900 to 700 K, at no pressure. 1 more of this film's cells was dropped for beginning to crystallise. r²SCAN relaxed the cells to zero pressure, though a cube keeps a shear stress of about 1 GPa, and aged them: it put a vacancy (neutral, and +2) or a proton at each O, or a hydride beside each metal atom, relaxed, undid that and relaxed again, and kept any form that was over 0.04 eV lower with no O–O or metal–metal bond. A wider search can still find lower ones. A sputtered or ALD film isn't made so, and its structure may differ.", "known_errors": "Against PySCF's r²SCAN with all electrons in 11 small molecules, the gradients at In, Ga and Zn were on average 10 to 12% too small with the usual potentials, and 2 to 4% with semicore ones, which free the next s and p shells. With either they were about 4% too small at O, and 3% too large at H. In four cells of amorphous InGaZnO₄, semicore potentials raised In's by 10%, Ga's by 9% and Zn's by 4%. No value here is corrected for that. In five defects' cells with the usual potentials, a cutoff of 600 eV or four k-points moved an element's in r²SCAN by under 1% on average. No larger cell was tried, and no second code has repeated a film.", "lab_check": "Against seven measured couplings of Zn, Ga and O in crystalline oxides and hydroxides, r²SCAN's median miss was 20%, which misses our bar of 15%, LAK's 20% and HSE06's 18%. r²SCAN's were 20 to 26% too small at three Ga, 43% at the one Zn, and up to 17% too large at three O. With semicore potentials, which we tried afterwards, its median miss was 18%. We found none at In or H, or in a film.", "summary_of": "Quadrupole couplings", "density_g/cm³": 6.37, "cells": 7, "the size of ²H's C_Q at a hydroxyl's H at charge +2, in MHz": {"values": 7, "how_many_of_those_are_of_a_form_that": {"leaves a lasting rearrangement of the film": 1, "relaxes to another structure in HSE06": 1}, "mean": {"r²SCAN": 0.234, "LAK": 0.233, "HSE06": 0.235}, "standard_deviation": {"r²SCAN": 0.051, "LAK": 0.052, "HSE06": 0.051}, "least": {"r²SCAN": 0.165, "LAK": 0.161, "HSE06": 0.165}, "most": {"r²SCAN": 0.3, "LAK": 0.301, "HSE06": 0.302}}, "the size of ²H's C_Q at an H on metal at charge +2, in MHz": {"values": 7, "how_many_of_those_are_of_a_form_that": {"leaves a lasting rearrangement of the film": 1, "relaxes to another structure in HSE06": 1}, "mean": {"r²SCAN": 0.029, "LAK": 0.031, "HSE06": 0.03}, "standard_deviation": {"r²SCAN": 0.011, "LAK": 0.011, "HSE06": 0.011}, "least": {"r²SCAN": 0.017, "LAK": 0.018, "HSE06": 0.018}, "most": {"r²SCAN": 0.05, "LAK": 0.052, "HSE06": 0.051}, "mean_by_the_atom's_neighbours,_or_for_a_hydroxyl's_H_by_its_O's": {"In2 (3 values)": {"r²SCAN": 0.034, "LAK": 0.035, "HSE06": 0.035}, "In3 (3 values)": {"r²SCAN": 0.029, "LAK": 0.03, "HSE06": 0.03}}}, "the size of ²H's C_Q at an H on metal at charge 0, in MHz": {"values": 14, "how_many_of_those_are_of_a_form_that": {"leaves a lasting rearrangement of the film": 4}, "mean": {"r²SCAN": 0.051, "LAK": 0.053, "HSE06": 0.053}, "standard_deviation": {"r²SCAN": 0.019, "LAK": 0.02, "HSE06": 0.019}, "least": {"r²SCAN": 0.016, "LAK": 0.017, "HSE06": 0.017}, "most": {"r²SCAN": 0.077, "LAK": 0.081, "HSE06": 0.079}, "mean_by_the_atom's_neighbours,_or_for_a_hydroxyl's_H_by_its_O's": {"In2 (7 values)": {"r²SCAN": 0.059, "LAK": 0.061, "HSE06": 0.061}, "In3 (3 values)": {"r²SCAN": 0.028, "LAK": 0.029, "HSE06": 0.029}}}, "the size of ¹¹⁵In's C_Q at the nearest metal to an H on metal at charge +2, in MHz": {"values": 6, "how_many_of_those_are_of_a_form_that": {"leaves a lasting rearrangement of the film": 1, "relaxes to another structure in HSE06": 1}, "mean": {"r²SCAN": 179, "LAK": 177, "HSE06": 189}, "standard_deviation": {"r²SCAN": 87, "LAK": 86, "HSE06": 91}, "least": {"r²SCAN": 102, "LAK": 102, "HSE06": 110}, "most": {"r²SCAN": 285, "LAK": 281, "HSE06": 299}, "mean_by_the_atom's_neighbours,_or_for_a_hydroxyl's_H_by_its_O's": {"4 O and 1 H (3 values)": {"r²SCAN": 252, "LAK": 249, "HSE06": 264}, "5 O and 1 H (3 values)": {"r²SCAN": 106, "LAK": 105, "HSE06": 113}}}, "the size of ¹¹⁵In's C_Q at the nearest metal to an H on metal at charge 0, in MHz": {"values": 10, "how_many_of_those_are_of_a_form_that": {"leaves a lasting rearrangement of the film": 4}, "mean": {"r²SCAN": 225, "LAK": 223, "HSE06": 235}, "standard_deviation": {"r²SCAN": 65, "LAK": 65, "HSE06": 68}, "least": {"r²SCAN": 75, "LAK": 75, "HSE06": 78}, "most": {"r²SCAN": 306, "LAK": 304, "HSE06": 321}, "mean_by_the_atom's_neighbours,_or_for_a_hydroxyl's_H_by_its_O's": {"4 O and 1 H (4 values)": {"r²SCAN": 260, "LAK": 259, "HSE06": 272}, "5 O and 1 H (5 values)": {"r²SCAN": 195, "LAK": 193, "HSE06": 203}}}, "the size of ¹⁷O's C_Q at a hydroxyl's O at charge +2, in MHz": {"values": 7, "how_many_of_those_are_of_a_form_that": {"leaves a lasting rearrangement of the film": 1, "relaxes to another structure in HSE06": 1}, "mean": {"r²SCAN": 5.28, "LAK": 5.51, "HSE06": 5.29}, "standard_deviation": {"r²SCAN": 0.97, "LAK": 0.92, "HSE06": 1.01}, "least": {"r²SCAN": 3.26, "LAK": 3.67, "HSE06": 3.21}, "most": {"r²SCAN": 6.13, "LAK": 6.43, "HSE06": 6.11}}, "the size of ¹⁷O's C_Q at the most changed O within 4 Å at charge 0, in MHz": {"values": 7, "how_many_of_those_are_of_a_form_that": {"leaves a lasting rearrangement of the film": 2}, "mean": {"r²SCAN": 3.82, "LAK": 3.51, "HSE06": 4.02}, "standard_deviation": {"r²SCAN": 1.15, "LAK": 1.06, "HSE06": 1.21}, "least": {"r²SCAN": 2.57, "LAK": 2.33, "HSE06": 2.72}, "most": {"r²SCAN": 5.83, "LAK": 5.37, "HSE06": 6.12}}}